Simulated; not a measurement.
{"formula": "NbVW14", "space_group": "Cmmm", "property": "plasma frequency and Fermi velocity", "method": {"name": "r²SCAN", "program": "The DFT code and BoltzTraP2 26.3.1", "known_error": "In our tests on 28 metals, its plasma frequencies missed the measured ones by 13% in the median and were mostly too high, most of all in the magnets Fe and FeSn, at 1.7 and 2.6 times the measured."}, "notes": ["BoltzTraP2 interpolated the bands from 2496 irreducible k-points. The sums over the Fermi surface are at 300 K, without spin–orbit coupling. The plasma frequency is Drude's, unscreened. All electrons are taken to have one mean free path λ, which isn't calculated. Correlations that make electrons heavier are left out."], "values": {"plasma_frequency_eV": 6.66, "rms_fermi_velocity_1e5_m_per_s": 8.64, "resistivity_times_mean_free_path_1e-16_ohm_m2": 10.3, "lowest_plasma_frequency_eV": 6.54, "highest_plasma_frequency_eV": 6.73, "resistivity_times_mean_free_path_along_best_axis_1e-16_ohm_m2": 10.0, "resistivity_times_mean_free_path_along_worst_axis_1e-16_ohm_m2": 10.6}, "structure": {"cell": {"a": 6.326, "b": 8.958, "c": 8.951}, "sites": [["Nb", "2a", 0, 0, 0], ["V", "2b", 0.5, 0, 0], ["W", "2c", 0.5, 0, 0.5], ["W", "2d", 0, 0, 0.5], ["W", "4e", 0.25, 0.25, 0], ["W", "4f", 0.25, 0.25, 0.5], ["W", "8n", 0, 0.2507, 0.2496], ["W", "8o", 0.2522, 0, 0.2505]], "relaxed_in": "r²SCAN", "starting_structure": "a calculated one from the Alexandria database"}, "ground_state": {"method": "r²SCAN", "program": "dft", "energy_above_hull_meV_per_atom": 10, "magnetic_order": "none"}, "notes_on_the_results": {"notes": ["The plasma frequency is 6.73 eV along b, 6.72 along a and 6.54 along c, with a root mean square of 6.66. On their own k-mesh, these sums have 0.36 states per eV and atom at the Fermi level.", "The resistivity times λ is 10.0 × 10⁻¹⁶ Ω m² along a, 10.1 along b and 10.6 along c, with a harmonic mean of 10.3."]}, "run_times": {"this_property": ["r²SCAN single point with band energies, 13 runs (16 atoms, 245 k-points): from 15 s (bands at 154 k-points) to 73 s (bands at 320 k-points) on 16 vCPUs, summing to 7.8 min.", "BoltzTraP2, band interpolation and Boltzmann transport, 5 runs (16 atoms, 15 bands): from 15 s (64 irreducible k-points) to 55 s (2,496 irreducible k-points) on 4 vCPUs (Intel Xeon), summing to 2.5 min.", "Together these used 2.2 vCPU-hours."]}}